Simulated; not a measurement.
{"formula": "NaBiSn2Br8", "space_group": "P2/m", "property": "effective masses", "method": {"name": "r²SCAN+rVV10 without spin–orbit coupling or phonons, as the bare bands' conductivity masses, averaged over each edge's carriers at 300 K", "program": "The DFT code and BoltzTraP2 26.3.1", "known_error": "Without spin–orbit coupling, masses in compounds of Tl, Pb, Bi, Po or At can be far off, and in our tests on two lead chalcogenides were about four times the measured ones or more."}, "notes": ["A carrier's mass is the harmonic mean over directions.", "The distance to the next band is the least at one k-point, among the states within 0.1 eV of the edge.", "Spin–orbit coupling on its heavy atoms can change the masses markedly.", "Coordinates of k are in the reciprocal axes of the conventional cell.", "The remaining notes are on the crystal's structure and ground state.", "Without spin–orbit coupling, the gap in r²SCAN+rVV10 of a compound of Pb, Bi or Po can be far wider than the real one, as it is in PbTe and Bi₂Te₃.", "With spin–orbit coupling a gap in r²SCAN+rVV10 is usually too narrow, so it needn't be nearer the real one than the gap without."], "structure": {"cell": {"a": 6.684, "b": 8.534, "c": 7.075, "beta": 91.08}, "sites": [["Na", "1a", 0, 0, 0], ["Bi", "1b", 0, 0.5, 0], ["Sn", "2l", 0.5, 0.244, 0.5], ["Br", "2m", 0.2571, 0, 0.6503], ["Br", "2n", 0.2288, 0.5, 0.6629], ["Br", "4o", 0.2495, 0.2529, 0.1475]], "relaxed_in": "r²SCAN+rVV10", "starting_structure": "a calculated one from the Alexandria database"}, "values": {"electron_mass_mₑ": 0.57, "electron_masses_by_direction_mₑ": {"along [101]": 0.22, "at 5° from [10−1]": 2.8, "along b": 4.0}, "electron_density_of_states_mass_mₑ": 1.7, "effective_density_of_conduction_states_at_300_K_per_cm3": 5.5e+19, "conduction_bottom_at": "zone-boundary point k = (0, 0, 0.5)", "distance_to_the_next_conduction_band_eV": 0.04, "hole_mass_mₑ": 0.71, "hole_masses_by_direction_mₑ": {"at 7° from [10−1]": 0.44, "along b": 0.69, "at 10° from [101]": 2.0}, "hole_density_of_states_mass_mₑ": 0.83, "effective_density_of_valence_states_at_300_K_per_cm3": 1.9e+19, "valence_top_at": "zone-boundary point k = (0, 0.5, 0)", "distance_to_the_next_valence_band_eV": 0.4}, "ground_state": {"method": "r²SCAN+rVV10", "program": "dft", "energy_above_hull_meV_per_atom": 37, "magnetic_order": "none"}, "run_times": {"this_property": ["r²SCAN+rVV10 single point with band energies, 6 runs (12 atoms, 24 k-points): from 8 s (bands at 48 k-points) to 26 s (bands at 320 k-points) on 16 vCPUs (Intel Xeon), summing to 1.8 min.", "BoltzTraP2, band interpolation and Boltzmann transport (12 atoms, 5 bands, 718 irreducible k-points): 41 s on 4 vCPUs (Intel Xeon).", "Together these used 31 vCPU-minutes."]}}